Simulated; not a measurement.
{"material": "amorphous Al₀.₆Be₀.₄O₁.₁₁N₀.₁₂ on 4H-SiC", "family": "amorphous insulators on GaN and silicon carbide", "design": {"channel": "4H-SiC", "host": "Al", "guest": "Be", "share": 0.4, "nitrogen": 0.1}, "what": "one periodic stack of amorphous Al₀.₆Be₀.₄O₁.₁₁N₀.₁₂ and 4H-SiC(0001), with two interfaces", "formula": "Al34Be23C120H24N8O74Si120", "method": "Quenched from the melt with the learned potential PET-MAD, and partly relaxed in r²SCAN with the channel's inner planes held. The barriers use this stack's line-up, HSE06 edges for the channel, and dielectric-dependent PBE0 edges for the vibrating glass. The channel is two mirrored halves, whose backs are capped with hydrogen and face each other across a gap.", "check_against_measurements": {"summary": "Barriers for holes were compared with 18 photoemission values from three groups, mostly of simple oxides on GaN. A change of insulator within one group's values was 0.63 eV off, against 1.03 eV for predicting no change, but among the metal oxides alone it was hardly better than predicting no change. Barriers for electrons failed the same check (1.6 eV off, no better than no change), and oxynitrides, the interface's own dipole and the other properties are unchecked.", "properties": {"barrier for holes": {"bar": "missed, with an error in a change of 0.63 eV, where 0.5 was allowed and predicting no change gives 1.03", "least_change_taken_as_resolved": "0.65 eV"}}, "failed": {"barrier for electrons": "an error in a change of 1.63 eV, against a bar of 0.50 and 1.60 for predicting no change"}}, "known_limit": "Against 12 measured cases on GaN and SiC, ten of this method's conduction edges were within about 0.8 eV, as often high as low. MgO's was about 3 eV too low, and that of an oxide of Al and Ti 1.5 eV too high. So a change in the barrier for electrons between insulators was no better than predicting none.", "caveats": ["By our own rule, a cell is partly crystallised if its cations' strongest Bragg peak is over half a perfect crystal's. Glassy ones have 0.15 to 0.4 of it, and some lie between.", "The hybrid's gaps of these glasses can miss those of real films by about 2 eV either way. Silica's is 9.9 eV against a measured 8.9 (Afanas'ev and Stesmans, 2000), and MgO's barriers on GaN are 2.3 eV for holes and 0.1 for electrons, against a measured 1.2 and 2.8 (Supardan and colleagues, 2019)."], "against_photoemission": "This very pair wasn't compared. In the check's Al₂O₃ on 4H-SiC, the insulator's conduction edge over the channel's valence edge is 0.82 eV below one group's measured value, and the barrier for holes is 0.71 eV above one group's measured value. Nitrogen moves the valence edge, and this design may miss by another amount.", "quench_ps": 13.8, "partly_crystallised": false, "strongest_bragg_peak_of_the_cations": 0.201, "barriers_ev": {"electrons": 0.877, "holes": 2.841}, "r2scan_gap_at_one_k_point_ev": 2.896, "largest_force_left_ev_angstrom": 0.033, "structure_from_learned_potential": {"lattice_angstrom": [[9.228, 5.328, 0.0], [-9.228, 5.328, 0.0], [0.0, 0.0, 45.918]], "sites_fractional": [["Si", 0.9948, 0.4997, 0.597], ["Si", 0.1641, 0.8336, 0.5979], ["Si", 0.9957, 0.9978, 0.5965], ["Si", 0.1626, 0.333, 0.5973], ["Si", 0.332, 0.6675, 0.5964], ["Si", 0.3309, 0.1668, 0.5966], ["Si", 0.4974, 0.5026, 0.5956], ["Si", 0.6645, 0.8329, 0.5957], ["Si", 0.4931, 0.9983, 0.5973], ["Si", 0.6622, 0.3396, 0.5986], ["Si", 0.8303, 0.666, 0.5966], ["Si", 0.829, 0.1603, 0.5989], ["C", 0.1649, 0.6676, 0.584], ["C", 0.3285, 0.998, 0.583], ["C", 0.1626, 0.1657, 0.5836], ["C", 0.3297, 0.5, 0.583], ["C", 0.4984, 0.8343, 0.583], ["C", 0.4959, 0.3347, 0.583], ["C", 0.6659, 0.6676, 0.5824], ["C", 0.8306, 0.9986, 0.5826], ["C", 0.6638, 0.1682, 0.5859], ["C", 0.83, 0.5002, 0.5827], ["C", 0.9987, 0.8325, 0.5836], ["C", 0.9941, 0.331, 0.5844], ["Si", 0.1664, 0.6672, 0.5423], ["Si", 0.3321, 0.9991, 0.542], ["Si", 0.1659, 0.1665, 0.5423], ["Si", 0.3326, 0.4998, 0.5419], ["Si", 0.4998, 0.8337, 0.5419], ["Si", 0.4995, 0.3336, 0.5421], ["Si", 0.6669, 0.6668, 0.5416], ["Si", 0.8329, 1.0, 0.5418], ["Si", 0.6665, 0.1674, 0.5432], ["Si", 0.8324, 0.4997, 0.5421], ["Si", 0.0001, 0.8331, 0.5421], ["Si", 0.9983, 0.3325, 0.5426], ["C", 0.1667, 0.5, 0.5284], ["C", 0.3333, 0.8333, 0.5284], ["C", 0.1667, 1.0, 0.5284], ["C", 0.3333, 0.3333, 0.5284], ["C", 0.5, 0.6667, 0.5284], ["C", 0.5, 0.1667, 0.5284], ["C", 0.6667, 0.5, 0.5284], ["C", 0.8333, 0.8333, 0.5284], ["C", 0.6667, 1.0, 0.5284], ["C", 0.8333, 0.3333, 0.5284], ["C", 0.0, 0.6667, 0.5284], ["C", 0.0, 0.1667, 0.5284], ["Si", 0.1667, 0.5, 0.4871], ["Si", 0.3333, 0.8333, 0.4871], ["Si", 0.1667, 1.0, 0.4871], ["Si", 0.3333, 0.3333, 0.4871], ["Si", 0.5, 0.6667, 0.4871], ["Si", 0.5, 0.1667, 0.4871], ["Si", 0.6667, 0.5, 0.4871], ["Si", 0.8333, 0.8333, 0.4871], ["Si", 0.6667, 1.0, 0.4871], ["Si", 0.8333, 0.3333, 0.4871], ["Si", 0.0, 0.6667, 0.4871], ["Si", 0.0, 0.1667, 0.4871], ["C", 0.1667, 0.6667, 0.4734], ["C", 0.3333, 0.0, 0.4734], ["C", 0.1667, 0.1667, 0.4734], ["C", 0.3333, 0.5, 0.4734], ["C", 0.5, 0.8333, 0.4734], ["C", 0.5, 0.3333, 0.4734], ["C", 0.6667, 0.6667, 0.4734], ["C", 0.8333, 0.0, 0.4734], ["C", 0.6667, 0.1667, 0.4734], ["C", 0.8333, 0.5, 0.4734], ["C", 0.0, 0.8333, 0.4734], ["C", 0.0, 0.3333, 0.4734], ["Si", 0.1667, 0.6667, 0.4323], ["Si", 0.3333, 0.0, 0.4323], ["Si", 0.1667, 0.1667, 0.4323], ["Si", 0.3333, 0.5, 0.4323], ["Si", 0.5, 0.8333, 0.4323], ["Si", 0.5, 0.3333, 0.4323], ["Si", 0.6667, 0.6667, 0.4323], ["Si", 0.8333, 0.0, 0.4323], ["Si", 0.6667, 0.1667, 0.4323], ["Si", 0.8333, 0.5, 0.4323], ["Si", 0.0, 0.8333, 0.4323], ["Si", 0.0, 0.3333, 0.4323], ["C", 1.0, 0.5, 0.4187], ["C", 0.1667, 0.8333, 0.4187], ["C", 0.0, 0.0, 0.4187], ["C", 0.1667, 0.3333, 0.4187], ["C", 0.3333, 0.6667, 0.4187], ["C", 0.3333, 0.1667, 0.4187], ["C", 0.5, 0.5, 0.4187], ["C", 0.6667, 0.8333, 0.4187], ["C", 0.5, 1.0, 0.4187], ["C", 0.6667, 0.3333, 0.4187], ["C", 0.8333, 0.6667, 0.4187], ["C", 0.8333, 0.1667, 0.4187], ["Si", 1.0, 0.5, 0.3775], ["Si", 0.1667, 0.8333, 0.3775], ["Si", 0.0, 0.0, 0.3775], ["Si", 0.1667, 0.3333, 0.3775], ["Si", 0.3333, 0.6667, 0.3775], ["Si", 0.3333, 0.1667, 0.3775], ["Si", 0.5, 0.5, 0.3775], ["Si", 0.6667, 0.8333, 0.3775], ["Si", 0.5, 1.0, 0.3775], ["Si", 0.6667, 0.3333, 0.3775], ["Si", 0.8333, 0.6667, 0.3775], ["Si", 0.8333, 0.1667, 0.3775], ["C", 0.1667, 0.6667, 0.3637], ["C", 0.3333, 0.0, 0.3637], ["C", 0.1667, 0.1667, 0.3637], ["C", 0.3333, 0.5, 0.3637], ["C", 0.5, 0.8333, 0.3637], ["C", 0.5, 0.3333, 0.3637], ["C", 0.6667, 0.6667, 0.3637], ["C", 0.8333, 0.0, 0.3637], ["C", 0.6667, 0.1667, 0.3637], ["C", 0.8333, 0.5, 0.3637], ["C", 0.0, 0.8333, 0.3637], ["C", 0.0, 0.3333, 0.3637], ["H", 0.1667, 0.6667, 0.3404], ["H", 0.3333, 0.0, 0.3404], ["H", 0.1667, 0.1667, 0.3404], ["H", 0.3333, 0.5, 0.3404], ["H", 0.5, 0.8333, 0.3404], ["H", 0.5, 0.3333, 0.3404], ["H", 0.6667, 0.6667, 0.3404], ["H", 0.8333, 0.0, 0.3404], ["H", 0.6667, 0.1667, 0.3404], ["H", 0.8333, 0.5, 0.3404], ["H", 0.0, 0.8333, 0.3404], ["H", 0.0, 0.3333, 0.3404], ["Si", 0.0033, 0.5052, 0.0009], ["Si", 0.1733, 0.8391, 0.001], ["Si", 0.0117, 0.0084, 0.9997], ["Si", 0.1688, 0.3407, 0.9998], ["Si", 0.3382, 0.6744, 0.0002], ["Si", 0.3348, 0.1726, 0.0014], ["Si", 0.508, 0.5085, 0.9994], ["Si", 0.6783, 0.8419, 0.9996], ["Si", 0.5052, 0.008, 0.9997], ["Si", 0.6664, 0.3392, 0.9992], ["Si", 0.8369, 0.6726, 0.9989], ["Si", 0.8377, 0.1758, 0.9994], ["C", 0.1718, 0.6725, 0.0141], ["C", 0.3387, 0.0065, 0.0143], ["C", 0.1711, 0.175, 0.0148], ["C", 0.3388, 0.5073, 0.0127], ["C", 0.5071, 0.8403, 0.0124], ["C", 0.5025, 0.3396, 0.0135], ["C", 0.671, 0.6738, 0.0139], ["C", 0.841, 0.0083, 0.0131], ["C", 0.6698, 0.1739, 0.013], ["C", 0.834, 0.5042, 0.013], ["C", 0.0052, 0.838, 0.0132], ["C", 0.0026, 0.3383, 0.0144], ["Si", 0.1675, 0.6675, 0.0551], ["Si", 0.3342, 0.0011, 0.0551], ["Si", 0.1669, 0.168, 0.0552], ["Si", 0.3343, 0.5012, 0.0544], ["Si", 0.5013, 0.8343, 0.0544], ["Si", 0.5006, 0.3346, 0.0548], ["Si", 0.6673, 0.668, 0.0547], ["Si", 0.8349, 0.0015, 0.0545], ["Si", 0.6673, 0.1682, 0.0546], ["Si", 0.833, 0.5005, 0.0545], ["Si", 0.0006, 0.834, 0.0545], ["Si", 0.0002, 0.3335, 0.055], ["C", 0.1667, 0.5, 0.0684], ["C", 0.3333, 0.8333, 0.0684], ["C", 0.1667, 1.0, 0.0684], ["C", 0.3333, 0.3333, 0.0684], ["C", 0.5, 0.6667, 0.0684], ["C", 0.5, 0.1667, 0.0684], ["C", 0.6667, 0.5, 0.0684], ["C", 0.8333, 0.8333, 0.0684], ["C", 0.6667, 1.0, 0.0684], ["C", 0.8333, 0.3333, 0.0684], ["C", 0.0, 0.6667, 0.0684], ["C", 0.0, 0.1667, 0.0684], ["Si", 0.1667, 0.5, 0.1097], ["Si", 0.3333, 0.8333, 0.1097], ["Si", 0.1667, 1.0, 0.1097], ["Si", 0.3333, 0.3333, 0.1097], ["Si", 0.5, 0.6667, 0.1097], ["Si", 0.5, 0.1667, 0.1097], ["Si", 0.6667, 0.5, 0.1097], ["Si", 0.8333, 0.8333, 0.1097], ["Si", 0.6667, 1.0, 0.1097], ["Si", 0.8333, 0.3333, 0.1097], ["Si", 0.0, 0.6667, 0.1097], ["Si", 0.0, 0.1667, 0.1097], ["C", 0.1667, 0.6667, 0.1234], ["C", 0.3333, 0.0, 0.1234], ["C", 0.1667, 0.1667, 0.1234], ["C", 0.3333, 0.5, 0.1234], ["C", 0.5, 0.8333, 0.1234], ["C", 0.5, 0.3333, 0.1234], ["C", 0.6667, 0.6667, 0.1234], ["C", 0.8333, 0.0, 0.1234], ["C", 0.6667, 0.1667, 0.1234], ["C", 0.8333, 0.5, 0.1234], ["C", 0.0, 0.8333, 0.1234], ["C", 0.0, 0.3333, 0.1234], ["Si", 0.1667, 0.6667, 0.1645], ["Si", 0.3333, 0.0, 0.1645], ["Si", 0.1667, 0.1667, 0.1645], ["Si", 0.3333, 0.5, 0.1645], ["Si", 0.5, 0.8333, 0.1645], ["Si", 0.5, 0.3333, 0.1645], ["Si", 0.6667, 0.6667, 0.1645], ["Si", 0.8333, 0.0, 0.1645], ["Si", 0.6667, 0.1667, 0.1645], ["Si", 0.8333, 0.5, 0.1645], ["Si", 0.0, 0.8333, 0.1645], ["Si", 0.0, 0.3333, 0.1645], ["C", 1.0, 0.5, 0.1781], ["C", 0.1667, 0.8333, 0.1781], ["C", 0.0, 0.0, 0.1781], ["C", 0.1667, 0.3333, 0.1781], ["C", 0.3333, 0.6667, 0.1781], ["C", 0.3333, 0.1667, 0.1781], ["C", 0.5, 0.5, 0.1781], ["C", 0.6667, 0.8333, 0.1781], ["C", 0.5, 1.0, 0.1781], ["C", 0.6667, 0.3333, 0.1781], ["C", 0.8333, 0.6667, 0.1781], ["C", 0.8333, 0.1667, 0.1781], ["Si", 1.0, 0.5, 0.2193], ["Si", 0.1667, 0.8333, 0.2193], ["Si", 0.0, 0.0, 0.2193], ["Si", 0.1667, 0.3333, 0.2193], ["Si", 0.3333, 0.6667, 0.2193], ["Si", 0.3333, 0.1667, 0.2193], ["Si", 0.5, 0.5, 0.2193], ["Si", 0.6667, 0.8333, 0.2193], ["Si", 0.5, 1.0, 0.2193], ["Si", 0.6667, 0.3333, 0.2193], ["Si", 0.8333, 0.6667, 0.2193], ["Si", 0.8333, 0.1667, 0.2193], ["C", 0.1667, 0.6667, 0.2331], ["C", 0.3333, 0.0, 0.2331], ["C", 0.1667, 0.1667, 0.2331], ["C", 0.3333, 0.5, 0.2331], ["C", 0.5, 0.8333, 0.2331], ["C", 0.5, 0.3333, 0.2331], ["C", 0.6667, 0.6667, 0.2331], ["C", 0.8333, 0.0, 0.2331], ["C", 0.6667, 0.1667, 0.2331], ["C", 0.8333, 0.5, 0.2331], ["C", 0.0, 0.8333, 0.2331], ["C", 0.0, 0.3333, 0.2331], ["H", 0.1667, 0.6667, 0.2564], ["H", 0.3333, 0.0, 0.2564], ["H", 0.1667, 0.1667, 0.2564], ["H", 0.3333, 0.5, 0.2564], ["H", 0.5, 0.8333, 0.2564], ["H", 0.5, 0.3333, 0.2564], ["H", 0.6667, 0.6667, 0.2564], ["H", 0.8333, 0.0, 0.2564], ["H", 0.6667, 0.1667, 0.2564], ["H", 0.8333, 0.5, 0.2564], ["H", 0.0, 0.8333, 0.2564], ["H", 0.0, 0.3333, 0.2564], ["O", 0.4751, 0.8664, 0.9131], ["Al", 0.123, 0.0778, 0.7605], ["O", 0.7448, 0.7093, 0.7778], ["Al", 0.4932, 0.4105, 0.751], ["N", 0.7003, 0.468, 0.743], ["Al", 0.1996, 0.0016, 0.9433], ["O", 0.4614, 0.5387, 0.7289], ["Al", 0.6381, 0.9876, 0.7562], ["O", 0.1632, 0.501, 0.9208], ["Be", 0.2465, 0.5195, 0.9492], ["O", 0.2322, 0.984, 0.7534], ["Al", 0.7804, 0.4003, 0.8365], ["Be", 0.3337, 0.3001, 0.9057], ["O", 0.6547, 0.3683, 0.6331], ["Al", 0.2283, 0.181, 0.7033], ["Be", 0.7149, 0.7063, 0.9492], ["Al", 0.0564, 0.6433, 0.8637], ["O", 0.6882, 0.8607, 0.8679], ["N", 0.0343, 0.0278, 0.9621], ["Al", 0.7391, 0.4962, 0.7017], ["O", 0.7288, 0.391, 0.8735], ["O", 0.3175, 0.1693, 0.9656], ["Be", 0.5366, 0.0288, 0.6617], ["O", 0.9692, 0.9805, 0.6321], ["Al", 0.4773, 0.802, 0.799], ["Be", 0.5845, 0.6622, 0.7856], ["O", 0.5721, 0.7285, 0.8158], ["Al", 0.0842, 0.1203, 0.8895], ["Al", 0.5099, 0.8113, 0.8786], ["O", 0.9229, 0.5912, 0.6857], ["O", 0.4492, 0.3387, 0.8344], ["O", 0.6443, 0.2252, 0.825], ["Al", 0.4816, 0.2222, 0.8115], ["O", 0.4526, 0.6558, 0.6759], ["O", 0.4337, 0.0546, 0.6824], ["Be", 0.8276, 0.1428, 0.6696], ["O", 0.7117, 0.8519, 0.9631], ["O", 0.8244, 0.1212, 0.6339], ["O", 0.5931, 0.9901, 0.7972], ["N", 0.1691, 0.349, 0.962], ["Al", 0.0306, 0.9191, 0.8459], ["O", 0.2079, 0.147, 0.9193], ["Al", 0.8026, 0.5814, 0.7749], ["O", 0.1279, 0.4767, 0.7865], ["O", 0.4485, 0.502, 0.781], ["O", 0.0102, 0.504, 0.9663], ["O", 0.153, 0.8306, 0.6362], ["Be", 0.0946, 0.8417, 0.767], ["Al", 0.8135, 0.8765, 0.8944], ["Al", 0.4479, 0.5056, 0.6919], ["O", 0.9448, 0.4249, 0.7347], ["Be", 0.4064, 0.6488, 0.7409], ["Be", 0.308, 0.6402, 0.6647], ["O", 0.0122, 0.9168, 0.7797], ["Al", 0.2698, 0.2989, 0.8458], ["O", 0.6691, 0.0713, 0.6798], ["Be", 0.6219, 0.4816, 0.6463], ["O", 0.5189, 0.7827, 0.7617], ["Al", 0.9982, 0.3709, 0.9425], ["O", 0.1244, 0.8165, 0.8458], ["O", 0.2979, 0.7368, 0.812], ["O", 0.6454, 0.6036, 0.8562], ["Be", 0.5976, 0.3164, 0.8947], ["O", 0.9956, 0.5178, 0.6321], ["O", 0.8974, 0.0527, 0.911], ["O", 0.4379, 0.6231, 0.8873], ["O", 0.3301, 0.1562, 0.6314], ["Be", 0.1767, 0.2004, 0.9531], ["O", 0.5037, 0.0067, 0.9637], ["O", 0.8881, 0.0138, 0.6792], ["O", 0.9739, 0.5047, 0.8345], ["O", 0.8347, 0.6636, 0.6328], ["Al", 0.9819, 0.6569, 0.6491], ["O", 0.3547, 0.6734, 0.6318], ["N", 0.8344, 0.1774, 0.9611], ["O", 0.1585, 0.5412, 0.6785], ["Al", 0.1619, 0.5424, 0.8238], ["O", 0.2426, 0.4263, 0.8266], ["Be", 0.8561, 0.456, 0.8976], ["N", 0.4676, 0.9429, 0.8577], ["Be", 0.9019, 0.0415, 0.7158], ["O", 0.1658, 0.0388, 0.6771], ["Al", 0.7425, 0.3149, 0.7372], ["O", 0.3337, 0.6806, 0.9631], ["Al", 0.3066, 0.8834, 0.8338], ["Al", 0.2989, 0.0175, 0.6554], ["Al", 0.358, 0.8519, 0.944], ["Al", 0.2556, 0.4095, 0.7882], ["O", 0.7089, 0.7169, 0.9149], ["Al", 0.2463, 0.5052, 0.8878], ["Al", 0.6948, 0.2132, 0.9404], ["O", 0.1396, 0.1105, 0.8483], ["Be", 0.5519, 0.4011, 0.9455], ["Be", 0.5957, 0.1313, 0.7008], ["O", 0.9649, 0.611, 0.8946], ["O", 0.7963, 0.0206, 0.7397], ["Be", 0.8653, 0.8378, 0.7947], ["O", 0.4633, 0.9839, 0.6324], ["O", 0.0699, 0.1037, 0.7255], ["O", 0.5752, 0.172, 0.9094], ["O", 0.863, 0.8444, 0.8279], ["Al", 0.0928, 0.5587, 0.7563], ["O", 0.2928, 0.9458, 0.9178], ["O", 0.1987, 0.8542, 0.9651], ["Al", 0.8678, 0.0281, 0.9493], ["O", 0.9595, 0.2859, 0.6814], ["Be", 0.5973, 0.4914, 0.8323], ["O", 0.2008, 0.6038, 0.8625], ["O", 0.6426, 0.3273, 0.9623], ["O", 0.161, 0.3347, 0.6322], ["O", 0.5311, 0.5143, 0.9637], ["O", 0.3851, 0.2451, 0.7255], ["Be", 0.8143, 0.9654, 0.6447], ["Al", 0.136, 0.3698, 0.6671], ["N", 0.5878, 0.1199, 0.7391], ["O", 0.6071, 0.5017, 0.6805], ["Be", 0.5735, 0.0571, 0.8267], ["Be", 0.0207, 0.0125, 0.6641], ["O", 0.2701, 0.3473, 0.6862], ["O", 0.2567, 0.6289, 0.7392], ["O", 0.7245, 0.4938, 0.8112], ["O", 0.3621, 0.0396, 0.8145], ["Be", 0.6935, 0.7621, 0.8407], ["O", 0.4766, 0.2616, 0.7752], ["O", 0.8241, 0.6753, 0.9642], ["O", 0.8508, 0.3446, 0.9197], ["O", 0.1936, 0.2346, 0.7794], ["Be", 0.5145, 0.6819, 0.6437], ["Al", 0.5763, 0.5732, 0.8922], ["Al", 0.4171, 0.1221, 0.7482], ["N", 0.5117, 0.3922, 0.9099], ["Al", 0.4486, 0.0032, 0.8955], ["O", 0.7364, 0.3276, 0.6983], ["O", 0.5162, 0.5313, 0.6314], ["N", 0.2278, 0.3259, 0.8834], ["Al", 0.9659, 0.4455, 0.6946], ["O", 0.6636, 0.828, 0.6323], ["O", 0.0066, 0.6676, 0.7685], ["O", 0.9865, 0.9198, 0.8829]]}, "structure_after_r2scan": {"lattice_angstrom": [[9.228, 5.328, 0.0], [-9.228, 5.328, 0.0], [0.0, 0.0, 45.918]], "sites_fractional": [["Si", 0.9942, 0.4962, 0.5968], ["Si", 0.1627, 0.8297, 0.5975], ["Si", 0.9952, 0.9948, 0.5961], ["Si", 0.1623, 0.3302, 0.5971], ["Si", 0.3314, 0.6643, 0.5965], ["Si", 0.3296, 0.1634, 0.5967], ["Si", 0.4967, 0.4989, 0.5953], ["Si", 0.6629, 0.8289, 0.5957], ["Si", 0.4917, 0.9953, 0.597], ["Si", 0.6616, 0.3357, 0.5983], ["Si", 0.8306, 0.6637, 0.5967], ["Si", 0.8281, 0.1567, 0.5986], ["C", 0.1643, 0.6643, 0.5839], ["C", 0.3275, 0.9955, 0.5829], ["C", 0.1623, 0.1634, 0.5836], ["C", 0.3293, 0.4974, 0.5829], ["C", 0.4975, 0.8318, 0.583], ["C", 0.4949, 0.3311, 0.5829], ["C", 0.6651, 0.6646, 0.5825], ["C", 0.8295, 0.9953, 0.5826], ["C", 0.6631, 0.165, 0.5858], ["C", 0.8295, 0.4974, 0.5827], ["C", 0.9982, 0.8303, 0.5833], ["C", 0.9935, 0.328, 0.5844], ["Si", 0.1665, 0.6667, 0.5423], ["Si", 0.3317, 0.9986, 0.542], ["Si", 0.1659, 0.1661, 0.5423], ["Si", 0.3325, 0.4993, 0.5419], ["Si", 0.4997, 0.8332, 0.542], ["Si", 0.4991, 0.333, 0.5421], ["Si", 0.6669, 0.6664, 0.5417], ["Si", 0.8326, 0.9993, 0.5418], ["Si", 0.6665, 0.1668, 0.5431], ["Si", 0.8323, 0.4993, 0.5421], ["Si", 0.0001, 0.8327, 0.542], ["Si", 0.9981, 0.3319, 0.5426], ["C", 0.1667, 0.5, 0.5284], ["C", 0.3333, 0.8333, 0.5284], ["C", 0.1667, 1.0, 0.5284], ["C", 0.3333, 0.3333, 0.5284], ["C", 0.5, 0.6667, 0.5284], ["C", 0.5, 0.1667, 0.5284], ["C", 0.6667, 0.5, 0.5284], ["C", 0.8333, 0.8333, 0.5284], ["C", 0.6667, 1.0, 0.5284], ["C", 0.8333, 0.3333, 0.5284], ["C", 0.0, 0.6667, 0.5284], ["C", 0.0, 0.1667, 0.5284], ["Si", 0.1667, 0.5, 0.4871], ["Si", 0.3333, 0.8333, 0.4871], ["Si", 0.1667, 1.0, 0.4871], ["Si", 0.3333, 0.3333, 0.4871], ["Si", 0.5, 0.6667, 0.4871], ["Si", 0.5, 0.1667, 0.4871], ["Si", 0.6667, 0.5, 0.4871], ["Si", 0.8333, 0.8333, 0.4871], ["Si", 0.6667, 1.0, 0.4871], ["Si", 0.8333, 0.3333, 0.4871], ["Si", 0.0, 0.6667, 0.4871], ["Si", 0.0, 0.1667, 0.4871], ["C", 0.1667, 0.6667, 0.4734], ["C", 0.3333, 0.0, 0.4734], ["C", 0.1667, 0.1667, 0.4734], ["C", 0.3333, 0.5, 0.4734], ["C", 0.5, 0.8333, 0.4734], ["C", 0.5, 0.3333, 0.4734], ["C", 0.6667, 0.6667, 0.4734], ["C", 0.8333, 0.0, 0.4734], ["C", 0.6667, 0.1667, 0.4734], ["C", 0.8333, 0.5, 0.4734], ["C", 0.0, 0.8333, 0.4734], ["C", 0.0, 0.3333, 0.4734], ["Si", 0.1667, 0.6667, 0.4323], ["Si", 0.3333, 0.0, 0.4323], ["Si", 0.1667, 0.1667, 0.4323], ["Si", 0.3333, 0.5, 0.4323], ["Si", 0.5, 0.8333, 0.4323], ["Si", 0.5, 0.3333, 0.4323], ["Si", 0.6667, 0.6667, 0.4323], ["Si", 0.8333, 0.0, 0.4323], ["Si", 0.6667, 0.1667, 0.4323], ["Si", 0.8333, 0.5, 0.4323], ["Si", 0.0, 0.8333, 0.4323], ["Si", 0.0, 0.3333, 0.4323], ["C", 1.0, 0.5, 0.4187], ["C", 0.1667, 0.8333, 0.4187], ["C", 0.0, 0.0, 0.4187], ["C", 0.1667, 0.3333, 0.4187], ["C", 0.3333, 0.6667, 0.4187], ["C", 0.3333, 0.1667, 0.4187], ["C", 0.5, 0.5, 0.4187], ["C", 0.6667, 0.8333, 0.4187], ["C", 0.5, 1.0, 0.4187], ["C", 0.6667, 0.3333, 0.4187], ["C", 0.8333, 0.6667, 0.4187], ["C", 0.8333, 0.1667, 0.4187], ["Si", 1.0, 0.5, 0.3775], ["Si", 0.1667, 0.8333, 0.3775], ["Si", 0.0, 0.0, 0.3775], ["Si", 0.1667, 0.3333, 0.3775], ["Si", 0.3333, 0.6667, 0.3775], ["Si", 0.3333, 0.1667, 0.3775], ["Si", 0.5, 0.5, 0.3775], ["Si", 0.6667, 0.8333, 0.3775], ["Si", 0.5, 1.0, 0.3775], ["Si", 0.6667, 0.3333, 0.3775], ["Si", 0.8333, 0.6667, 0.3775], ["Si", 0.8333, 0.1667, 0.3775], ["C", 0.1667, 0.6667, 0.3637], ["C", 0.3333, 0.0, 0.3637], ["C", 0.1667, 0.1667, 0.3637], ["C", 0.3333, 0.5, 0.3637], ["C", 0.5, 0.8333, 0.3637], ["C", 0.5, 0.3333, 0.3637], ["C", 0.6667, 0.6667, 0.3637], ["C", 0.8333, 0.0, 0.3637], ["C", 0.6667, 0.1667, 0.3637], ["C", 0.8333, 0.5, 0.3637], ["C", 0.0, 0.8333, 0.3637], ["C", 0.0, 0.3333, 0.3637], ["H", 0.1667, 0.6667, 0.3404], ["H", 0.3333, 0.0, 0.3404], ["H", 0.1667, 0.1667, 0.3404], ["H", 0.3333, 0.5, 0.3404], ["H", 0.5, 0.8333, 0.3404], ["H", 0.5, 0.3333, 0.3404], ["H", 0.6667, 0.6667, 0.3404], ["H", 0.8333, 0.0, 0.3404], ["H", 0.6667, 0.1667, 0.3404], ["H", 0.8333, 0.5, 0.3404], ["H", 0.0, 0.8333, 0.3404], ["H", 0.0, 0.3333, 0.3404], ["Si", 0.0022, 0.501, 0.0006], ["Si", 0.1723, 0.835, 0.0014], ["Si", 0.0101, 0.0034, 0.9999], ["Si", 0.1677, 0.3361, 0.9996], ["Si", 0.3359, 0.6694, 0.0001], ["Si", 0.3338, 0.1685, 0.0013], ["Si", 0.5083, 0.5052, 0.9993], ["Si", 0.6758, 0.8369, 0.9996], ["Si", 0.5042, 0.004, 0.9997], ["Si", 0.6654, 0.3349, 0.9992], ["Si", 0.8369, 0.6693, 0.9989], ["Si", 0.8364, 0.1706, 0.9994], ["C", 0.1701, 0.6683, 0.0141], ["C", 0.3382, 0.0034, 0.0142], ["C", 0.1703, 0.1711, 0.0147], ["C", 0.3384, 0.5036, 0.0124], ["C", 0.5051, 0.8361, 0.0122], ["C", 0.5017, 0.336, 0.0133], ["C", 0.6704, 0.6702, 0.014], ["C", 0.8393, 0.004, 0.0131], ["C", 0.6691, 0.1701, 0.0129], ["C", 0.8336, 0.5007, 0.0127], ["C", 0.0045, 0.8342, 0.0134], ["C", 0.0016, 0.3344, 0.0143], ["Si", 0.1671, 0.6667, 0.055], ["Si", 0.3343, 0.0007, 0.0551], ["Si", 0.1668, 0.1675, 0.0551], ["Si", 0.3343, 0.5006, 0.0543], ["Si", 0.5009, 0.8335, 0.0544], ["Si", 0.5003, 0.334, 0.0547], ["Si", 0.6671, 0.6673, 0.0547], ["Si", 0.8347, 0.0008, 0.0545], ["Si", 0.6672, 0.1676, 0.0545], ["Si", 0.8328, 0.4998, 0.0543], ["Si", 0.0005, 0.8333, 0.0546], ["Si", 1.0, 0.3328, 0.0549], ["C", 0.1667, 0.5, 0.0684], ["C", 0.3333, 0.8333, 0.0684], ["C", 0.1667, 1.0, 0.0684], ["C", 0.3333, 0.3333, 0.0684], ["C", 0.5, 0.6667, 0.0684], ["C", 0.5, 0.1667, 0.0684], ["C", 0.6667, 0.5, 0.0684], ["C", 0.8333, 0.8333, 0.0684], ["C", 0.6667, 1.0, 0.0684], ["C", 0.8333, 0.3333, 0.0684], ["C", 0.0, 0.6667, 0.0684], ["C", 0.0, 0.1667, 0.0684], ["Si", 0.1667, 0.5, 0.1097], ["Si", 0.3333, 0.8333, 0.1097], ["Si", 0.1667, 1.0, 0.1097], ["Si", 0.3333, 0.3333, 0.1097], ["Si", 0.5, 0.6667, 0.1097], ["Si", 0.5, 0.1667, 0.1097], ["Si", 0.6667, 0.5, 0.1097], ["Si", 0.8333, 0.8333, 0.1097], ["Si", 0.6667, 1.0, 0.1097], ["Si", 0.8333, 0.3333, 0.1097], ["Si", 0.0, 0.6667, 0.1097], ["Si", 0.0, 0.1667, 0.1097], ["C", 0.1667, 0.6667, 0.1234], ["C", 0.3333, 0.0, 0.1234], ["C", 0.1667, 0.1667, 0.1234], ["C", 0.3333, 0.5, 0.1234], ["C", 0.5, 0.8333, 0.1234], ["C", 0.5, 0.3333, 0.1234], ["C", 0.6667, 0.6667, 0.1234], ["C", 0.8333, 0.0, 0.1234], ["C", 0.6667, 0.1667, 0.1234], ["C", 0.8333, 0.5, 0.1234], ["C", 0.0, 0.8333, 0.1234], ["C", 0.0, 0.3333, 0.1234], ["Si", 0.1667, 0.6667, 0.1645], ["Si", 0.3333, 0.0, 0.1645], ["Si", 0.1667, 0.1667, 0.1645], ["Si", 0.3333, 0.5, 0.1645], ["Si", 0.5, 0.8333, 0.1645], ["Si", 0.5, 0.3333, 0.1645], ["Si", 0.6667, 0.6667, 0.1645], ["Si", 0.8333, 0.0, 0.1645], ["Si", 0.6667, 0.1667, 0.1645], ["Si", 0.8333, 0.5, 0.1645], ["Si", 0.0, 0.8333, 0.1645], ["Si", 0.0, 0.3333, 0.1645], ["C", 1.0, 0.5, 0.1781], ["C", 0.1667, 0.8333, 0.1781], ["C", 0.0, 0.0, 0.1781], ["C", 0.1667, 0.3333, 0.1781], ["C", 0.3333, 0.6667, 0.1781], ["C", 0.3333, 0.1667, 0.1781], ["C", 0.5, 0.5, 0.1781], ["C", 0.6667, 0.8333, 0.1781], ["C", 0.5, 1.0, 0.1781], ["C", 0.6667, 0.3333, 0.1781], ["C", 0.8333, 0.6667, 0.1781], ["C", 0.8333, 0.1667, 0.1781], ["Si", 1.0, 0.5, 0.2193], ["Si", 0.1667, 0.8333, 0.2193], ["Si", 0.0, 0.0, 0.2193], ["Si", 0.1667, 0.3333, 0.2193], ["Si", 0.3333, 0.6667, 0.2193], ["Si", 0.3333, 0.1667, 0.2193], ["Si", 0.5, 0.5, 0.2193], ["Si", 0.6667, 0.8333, 0.2193], ["Si", 0.5, 1.0, 0.2193], ["Si", 0.6667, 0.3333, 0.2193], ["Si", 0.8333, 0.6667, 0.2193], ["Si", 0.8333, 0.1667, 0.2193], ["C", 0.1667, 0.6667, 0.2331], ["C", 0.3333, 0.0, 0.2331], ["C", 0.1667, 0.1667, 0.2331], ["C", 0.3333, 0.5, 0.2331], ["C", 0.5, 0.8333, 0.2331], ["C", 0.5, 0.3333, 0.2331], ["C", 0.6667, 0.6667, 0.2331], ["C", 0.8333, 0.0, 0.2331], ["C", 0.6667, 0.1667, 0.2331], ["C", 0.8333, 0.5, 0.2331], ["C", 0.0, 0.8333, 0.2331], ["C", 0.0, 0.3333, 0.2331], ["H", 0.1667, 0.6667, 0.2564], ["H", 0.3333, 0.0, 0.2564], ["H", 0.1667, 0.1667, 0.2564], ["H", 0.3333, 0.5, 0.2564], ["H", 0.5, 0.8333, 0.2564], ["H", 0.5, 0.3333, 0.2564], ["H", 0.6667, 0.6667, 0.2564], ["H", 0.8333, 0.0, 0.2564], ["H", 0.6667, 0.1667, 0.2564], ["H", 0.8333, 0.5, 0.2564], ["H", 0.0, 0.8333, 0.2564], ["H", 0.0, 0.3333, 0.2564], ["O", 0.472, 0.8529, 0.9138], ["Al", 0.1136, 0.0535, 0.7604], ["O", 0.7364, 0.6861, 0.7778], ["Al", 0.4843, 0.3878, 0.7507], ["N", 0.6907, 0.4469, 0.7426], ["Al", 0.197, 0.9921, 0.9436], ["O", 0.4501, 0.5163, 0.7291], ["Al", 0.6297, 0.9664, 0.7555], ["O", 0.1528, 0.4855, 0.9202], ["Be", 0.2364, 0.51, 0.949], ["O", 0.2239, 0.9602, 0.7539], ["Al", 0.7724, 0.3776, 0.8362], ["Be", 0.3243, 0.2823, 0.9056], ["O", 0.6522, 0.3597, 0.6329], ["Al", 0.2199, 0.162, 0.7031], ["Be", 0.7012, 0.6853, 0.9502], ["Al", 0.0465, 0.6207, 0.8625], ["O", 0.6798, 0.839, 0.8684], ["N", 0.0314, 0.0199, 0.9623], ["Al", 0.7286, 0.4746, 0.7012], ["O", 0.718, 0.3707, 0.873], ["O", 0.3154, 0.1632, 0.9653], ["Be", 0.5294, 0.0136, 0.6616], ["O", 0.9675, 0.9758, 0.6317], ["Al", 0.4714, 0.7805, 0.798], ["Be", 0.5768, 0.6336, 0.7866], ["O", 0.5648, 0.7066, 0.8154], ["Al", 0.0746, 0.0998, 0.8896], ["Al", 0.5028, 0.793, 0.8795], ["O", 0.9138, 0.5733, 0.6854], ["O", 0.4405, 0.3147, 0.8348], ["O", 0.6396, 0.205, 0.8242], ["Al", 0.4778, 0.2044, 0.8112], ["O", 0.4466, 0.6393, 0.6761], ["O", 0.4274, 0.04, 0.6823], ["Be", 0.8193, 0.1342, 0.6688], ["O", 0.7062, 0.8424, 0.9633], ["O", 0.8218, 0.1147, 0.6337], ["O", 0.5875, 0.9681, 0.796], ["N", 0.1661, 0.3402, 0.9617], ["Al", 0.0216, 0.897, 0.8462], ["O", 0.2003, 0.1307, 0.9191], ["Al", 0.7935, 0.5583, 0.7746], ["O", 0.1214, 0.4539, 0.7858], ["O", 0.4404, 0.4773, 0.7812], ["O", 0.0108, 0.496, 0.966], ["O", 0.1517, 0.8237, 0.6358], ["Be", 0.0856, 0.8181, 0.7672], ["Al", 0.805, 0.8559, 0.8951], ["Al", 0.4374, 0.4872, 0.6921], ["O", 0.9365, 0.4055, 0.7342], ["Be", 0.3972, 0.6294, 0.7403], ["Be", 0.304, 0.6283, 0.6644], ["O", 0.0025, 0.8928, 0.7796], ["Al", 0.2606, 0.2762, 0.8457], ["O", 0.6618, 0.0538, 0.6794], ["Be", 0.6013, 0.4562, 0.6466], ["O", 0.5078, 0.7628, 0.7604], ["Al", 0.9887, 0.3577, 0.9425], ["O", 0.116, 0.7951, 0.8447], ["O", 0.2916, 0.7139, 0.8116], ["O", 0.6343, 0.582, 0.8564], ["Be", 0.5879, 0.2971, 0.8946], ["O", 0.9941, 0.5114, 0.632], ["O", 0.8903, 0.0344, 0.911], ["O", 0.4278, 0.6042, 0.8878], ["O", 0.3281, 0.1509, 0.6316], ["Be", 0.1712, 0.1904, 0.9535], ["O", 0.5047, 0.0028, 0.9634], ["O", 0.8838, 0.9981, 0.679], ["O", 0.9653, 0.4809, 0.8336], ["O", 0.8396, 0.6641, 0.6325], ["Al", 0.9784, 0.648, 0.6491], ["O", 0.355, 0.6684, 0.632], ["N", 0.8314, 0.1678, 0.961], ["O", 0.1544, 0.5282, 0.6783], ["Al", 0.1545, 0.5195, 0.8231], ["O", 0.2339, 0.4029, 0.8262], ["Be", 0.8447, 0.4396, 0.8972], ["N", 0.4566, 0.9177, 0.8584], ["Be", 0.8943, 0.0215, 0.7152], ["O", 0.1606, 0.0232, 0.6765], ["Al", 0.7342, 0.2943, 0.7367], ["O", 0.3283, 0.6719, 0.9629], ["Al", 0.2991, 0.8577, 0.8341], ["Al", 0.2969, 0.0076, 0.6544], ["Al", 0.3568, 0.844, 0.9444], ["Al", 0.2472, 0.3847, 0.7879], ["O", 0.6984, 0.697, 0.9154], ["Al", 0.2366, 0.4855, 0.8877], ["Al", 0.6842, 0.1961, 0.941], ["O", 0.1354, 0.0875, 0.8483], ["Be", 0.5443, 0.387, 0.9457], ["Be", 0.5882, 0.1149, 0.7003], ["O", 0.9523, 0.5938, 0.8928], ["O", 0.7879, 0.9983, 0.7391], ["Be", 0.8556, 0.8151, 0.7948], ["O", 0.4582, 0.9793, 0.6321], ["O", 0.0617, 0.0804, 0.7254], ["O", 0.5678, 0.1545, 0.9091], ["O", 0.8539, 0.8218, 0.828], ["Al", 0.0851, 0.537, 0.756], ["O", 0.2884, 0.9329, 0.918], ["O", 0.1984, 0.8485, 0.9656], ["Al", 0.8628, 0.0158, 0.9495], ["O", 0.953, 0.2733, 0.6811], ["Be", 0.5893, 0.468, 0.8331], ["O", 0.1903, 0.581, 0.8617], ["O", 0.6376, 0.317, 0.9623], ["O", 0.1615, 0.3311, 0.632], ["O", 0.5371, 0.5128, 0.9633], ["O", 0.3747, 0.2226, 0.7257], ["Be", 0.8128, 0.9579, 0.6443], ["Al", 0.1296, 0.3557, 0.6669], ["N", 0.5802, 0.0995, 0.7386], ["O", 0.5928, 0.4773, 0.6807], ["Be", 0.5525, 0.0346, 0.8242], ["Be", 0.0158, 0.997, 0.6637], ["O", 0.2598, 0.3291, 0.6865], ["O", 0.2468, 0.6081, 0.7382], ["O", 0.714, 0.471, 0.8113], ["O", 0.3749, 0.0177, 0.8147], ["Be", 0.6844, 0.7411, 0.841], ["O", 0.4677, 0.2386, 0.775], ["O", 0.825, 0.6722, 0.9642], ["O", 0.8401, 0.3312, 0.9199], ["O", 0.1841, 0.2095, 0.7796], ["Be", 0.5125, 0.6728, 0.644], ["Al", 0.5666, 0.5547, 0.8926], ["Al", 0.4085, 0.0991, 0.7479], ["N", 0.5019, 0.3737, 0.91], ["Al", 0.4416, 0.9849, 0.8953], ["O", 0.7242, 0.3063, 0.6981], ["O", 0.5129, 0.5223, 0.6314], ["N", 0.216, 0.305, 0.883], ["Al", 0.964, 0.4344, 0.6944], ["O", 0.6611, 0.8212, 0.6325], ["O", 0.9978, 0.6444, 0.7686], ["O", 0.9775, 0.8996, 0.883]]}, "definitions": "The barrier for holes is the channel's valence edge less the insulator's, and that for electrons is the insulator's conduction edge less the channel's. By our own rule, the glass's valence edge passes over one filled level for every 20 anions, which in oxides usually puts it 0.2 to 0.7 eV under the highest, and with nitrogen can put it further. Its conduction edge passes over up to as many empty levels that are spread over fewer than ten atoms.", "run_times": ["r²SCAN and HSE06 on the channel's crystal (8 atoms): 8 s on 16 vCPUs (Intel Xeon).", "melt, quench and vibrations of the glass with PET-MAD, 6 runs (134 atoms): 3,129 to 3,821 s each on 4 vCPUs (AMD EPYC).", "r²SCAN relaxation of the glass in the DFT code, 6 runs (134 atoms): 123 to 584 s each on 16 vCPUs (Intel Xeon).", "levels of the glass in the DFT code, once with HSE06 and twice with dielectric-dependent PBE0, 6 runs (134 atoms): 179 to 458 s each on 16 vCPUs (Intel Xeon).", "melt and quench of the insulator on the channel with PET-MAD, 10 runs (307 atoms): 661 to 3,464 s each on 16 vCPUs (AMD EPYC, Intel Xeon).", "r²SCAN relaxation of the stack in the DFT code, 10 runs (403 atoms): 183 to 529 s each on 16 vCPUs (Intel Xeon)."]}